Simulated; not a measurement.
{"material": "amorphous Sn₆₂In₂₁Ga₁₇ oxide", "family": "amorphous oxide semiconductors", "design": {"base": "Sn", "second": "Ga", "second_percent": 17, "third": "In", "third_percent": 21, "fourth": null, "fourth_percent": 0}, "nominal_atomic_percent": {"Ga": 6.05, "In": 7.47, "O": 64.41, "Sn": 22.06}, "method": "The learned potential PET-MAD-S 1.6 cooled 6 melts of about 102 atoms (starting temperature 3200 to 3600 K) at 70 to 78 K/ps, with its pressure corrected to DFT's, to 45% of their starting temperature, and then to 300 K in a few ps. r²SCAN+rVV10 then relaxed each glass's atoms and volume at 0 K. Springs kept the hot anions from pairing. So fast a quench leaves more disorder than a real glass has, and the composition may really crystallise or unmix. VASP then calculated the cells in r²SCAN+rVV10 at one k-point, without spin. A cell counts as relaxed if no force is over 0.15 eV/Å. A learned potential proposes how the ions follow a strain or a field, and directions in which it slides are pinned. That can leave one cell's modulus a fifth too high. The moduli are Voigt's averages, an upper bound. Neighbours are counted within 1.32 times the cation's usual distance to its three nearest anions, and their means are over the cations. The mean bond length averages each kind of bond's median. The formation energy is from the elements' crystals and molecules, whose runs had their own cutoff and k-meshes, with no correction. The electrons' responses are plain r²SCAN's. ε∞ is from our DFT code, by perturbation theory on a 3×3×3 mesh, with the cells as VASP had relaxed them. The ions' part of κ is VASP's, with Born charges from a finite field at one k-point. The spectrum is VASP's, of independent electrons on a 3×3×3 mesh, with the empty bands raised by HSE06's shift. Tauc's line is fitted where α is 30,000 to 200,000 per cm, and no gap is given where it ends well below the cells' lowest transitions. The index is at 633 nm, from our DFT code's ε∞, with that spectrum's dispersion.", "check_against_measurements": {"summary": "Against measurements on dense films and bulk glasses of oxides and oxynitrides, this method's mean error, and its root-mean-square error in a change, were: density 1% low and 5% (45 cases); Young's modulus 18% low and 21% (29 cases); index 1% high and 3% (34 cases); dielectric constant κ 3% low and 37% (76 cases); Tauc gap 13% low and 23% (31 cases, and 1 with no value). Over amorphous materials of all sorts, they were 1% high and 2% for 50 bond lengths, and 1% high and 13% for 53 coordination numbers. No formation energy or thermal conductivity was compared. Those cases had ε∞ from VASP's finite field at one k-point, so the index and κ with our DFT code's ε∞ haven't been compared with measurements.", "properties": {"density": {"bar": "met", "least_change_taken_as_resolved": "12%"}, "Young's modulus": {"bar": "missed, with an error in a change of 21% (23% among films), against a bar of 11% and 64% for predicting no change", "least_change_taken_as_resolved": "26%"}, "refractive index": {"bar": "missed, with an error in a change of 4.1% among films, against a bar of 3.5% and 19% for predicting no change", "least_change_taken_as_resolved": "7%"}, "dielectric constant κ": {"bar": "missed, with an error in a change of 37% (45% among films), against a bar of 15% and 90% for predicting no change", "least_change_taken_as_resolved": "57%"}, "mean bond length": {"bar": "missed, with an error in a change of 2.7% among films, against a bar of 2% and 22% for predicting no change", "least_change_taken_as_resolved": "4%"}, "mean coordination number": {"bar": "missed, with an error in a change of 13% (15% among films), against a bar of 10% and 69% for predicting no change", "least_change_taken_as_resolved": "17%"}}}, "density_g_per_cm3": {"mean": 6.524, "standard_error": 0.023, "cells": 5}, "youngs_modulus_gpa": {"mean": 136.108, "standard_error": 2.159, "cells": 4}, "refractive_index": {"mean": 2.129, "standard_error": 0.004, "cells": 4}, "static_dielectric_constant": {"mean": 14.764, "standard_error": 0.461, "cells": 4}, "mean_coordination": {"mean": 5.676, "standard_error": 0.028, "cells": 5}, "mean_bond_length_angstrom": {"mean": 2.064, "standard_error": 0.002, "cells": 5}, "formation_energy_ev_per_atom": {"mean": -1.802, "standard_error": 0.005, "cells": 5}, "reuss_lower_bound_on_youngs_modulus_gpa": 127.377, "neighbours": {"Ga": {"O": {"number": 4.688, "median_distance_angstrom": 1.902}}, "In": {"O": {"number": 5.921, "median_distance_angstrom": 2.163}}, "O": {"Ga": {"number": 0.456, "median_distance_angstrom": 1.902}, "In": {"number": 0.684, "median_distance_angstrom": 2.163}, "Sn": {"number": 2.0, "median_distance_angstrom": 2.067}}, "Sn": {"O": {"number": 5.875, "median_distance_angstrom": 2.067}}}, "notes_on_the_results": {"remarks": ["Cell 3 gave no elastic constants. They came out unstable, which this method's noise can cause.", "Cell 5 gave no relaxation. The relaxation stalled.", "HSE06's highest filled and lowest empty levels at Γ, which may be a defect's, lie 2.13, 2.01, 2.40, 2.33 eV apart in the cells. It puts the six levels on each side of the gap 1.12 eV further apart, on average, than r²SCAN does.", "No Tauc gap is given, since the fitted line ends below the cells' lowest transitions.", "The cells' own indices are 2.118, 2.134, 2.132, 2.132, and those cells' mean density is 6.540 g/cm³."]}, "run_times": ["r²SCAN response to a field in our DFT code, 4 runs (101 to 104 atoms): 28 to 35 s each on one H100."]}